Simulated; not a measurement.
{"material": "amorphous Sr₀.₈Ge₀.₂O₁.₂ on 4H-SiC", "family": "amorphous insulators on GaN and silicon carbide", "design": {"channel": "4H-SiC", "host": "Sr", "guest": "Ge", "share": 0.2, "nitrogen": 0}, "what": "one cell of amorphous Sr₀.₈Ge₀.₂O₁.₂", "formula": "Sr36Ge9O54", "method": "Quenched from the melt with the learned potential PET-MAD, which also gave the vibrations, and relaxed with its cell in r²SCAN (our DFT code). The gap with vibrations is from one snapshot, so its difference from the gap at rest is noisy. A gap is at Γ. It passes over one filled level for every 20 anions, and up to as many empty ones that are spread over fewer than ten atoms. Our DFT code is version 0.2.0, and VASP is version 6.6.1, in our patched build r10. PET-MAD gives forces in two ways, as the gradient of its energy and by a quicker direct prediction, which needn't agree with it. This cell was quenched with the gradient, and the glasses in the method's own check against measurements with the direct forces. The optical permittivity is from r²SCAN in VASP.", "check_against_measurements": {"summary": "Barriers for holes were compared with 18 photoemission values from three groups, mostly of simple oxides on GaN. A change of insulator within one group's values was 0.63 eV off, against 1.03 eV for predicting no change, but among the metal oxides alone it was hardly better than predicting no change. Barriers for electrons failed the same check (1.6 eV off, no better than no change), and oxynitrides, the interface's own dipole and the other properties are unchecked.", "properties": {"barrier for holes": {"bar": "missed, with an error in a change of 0.63 eV, where 0.5 was allowed and predicting no change gives 1.03", "least_change_taken_as_resolved": "0.65 eV"}}, "failed": {"barrier for electrons": "an error in a change of 1.63 eV, against a bar of 0.50 and 1.60 for predicting no change"}}, "known_limit": "Against 12 measured cases on GaN and SiC, ten of this method's conduction edges were within about 0.8 eV, as often high as low. MgO's was about 3 eV too low, and that of an oxide of Al and Ti 1.5 eV too high. So a change in the barrier for electrons between insulators was no better than predicting none.", "caveats": ["By our own rule, a cell is partly crystallised if its cations' strongest Bragg peak is over half a perfect crystal's. Glassy ones have 0.15 to 0.4 of it, and some lie between.", "The hybrid's gaps of these glasses can miss those of real films by about 2 eV either way. Silica's is 9.9 eV against a measured 8.9 (Afanas'ev and Stesmans, 2000), and MgO's barriers on GaN are 2.3 eV for holes and 0.1 for electrons, against a measured 1.2 and 2.8 (Supardan and colleagues, 2019)."], "quench_ps": 13.8, "partly_crystallised": false, "density_g_cm3": 4.11, "optical_permittivity_zz": 3.01, "gap_ev": {"r2scan": 2.631, "hse06": 3.568, "dielectric_dependent_pbe0": 4.987, "dielectric_dependent_pbe0_with_vibrations": 5.013}, "cations": {"Ge": {"anions_around": 4.0, "median_bond_angstrom": 1.76}, "Sr": {"anions_around": 5.361, "median_bond_angstrom": 2.508}}, "largest_force_left_ev_angstrom": 0.03, "structure_from_learned_potential": {"lattice_angstrom": [[12.346, 0.0, 0.0], [0.0, 12.346, 0.0], [0.0, 0.0, 12.346]], "sites_fractional": [["Ge", 0.3295, 0.085, 0.5328], ["Ge", 0.6662, 0.244, 0.4006], ["Ge", 0.8363, 0.4668, 0.914], ["Sr", 0.6964, 0.7609, 0.2966], ["Sr", 0.4529, 0.3233, 0.5008], ["O", 0.0847, 0.2431, 0.9971], ["O", 0.0406, 0.7852, 0.1515], ["Sr", 0.1686, 0.687, 0.2665], ["O", 0.6132, 0.7754, 0.4878], ["O", 0.4966, 0.8886, 0.2928], ["O", 0.4073, 0.0343, 0.0869], ["O", 0.0398, 0.5212, 0.2807], ["O", 0.4532, 0.5575, 0.8456], ["Sr", 0.8192, 0.9364, 0.7667], ["O", 0.3135, 0.795, 0.9483], ["O", 0.77, 0.9297, 0.2188], ["O", 0.4392, 0.0291, 0.8023], ["O", 0.2668, 0.0421, 0.4116], ["Sr", 0.3343, 0.8734, 0.7712], ["O", 0.8974, 0.1024, 0.033], ["Sr", 0.4647, 0.8563, 0.0535], ["O", 0.2668, 0.0063, 0.6313], ["Ge", 0.4098, 0.7778, 0.2945], ["O", 0.6976, 0.494, 0.8789], ["Sr", 0.1265, 0.1486, 0.3178], ["O", 0.3463, 0.2841, 0.9229], ["Sr", 0.8743, 0.0833, 0.543], ["Sr", 0.1194, 0.9359, 0.52], ["O", 0.9148, 0.5823, 0.8915], ["O", 0.3073, 0.548, 0.2214], ["Sr", 0.7901, 0.8896, 0.0317], ["O", 0.8749, 0.3496, 0.8443], ["O", 0.9988, 0.9971, 0.6846], ["Sr", 0.5262, 0.1037, 0.9533], ["O", 0.3934, 0.6959, 0.6706], ["Sr", 0.3196, 0.6173, 0.0144], ["Sr", 0.7765, 0.1333, 0.2011], ["Sr", 0.9968, 0.1827, 0.8111], ["O", 0.0041, 0.0356, 0.4089], ["O", 0.1052, 0.0619, 0.1371], ["Sr", 0.5157, 0.3806, 0.9122], ["O", 0.8156, 0.1527, 0.7182], ["O", 0.8317, 0.7813, 0.4571], ["Sr", 0.5923, 0.0797, 0.7015], ["Sr", 0.1534, 0.8875, 0.0344], ["Sr", 0.3993, 0.0721, 0.2717], ["Sr", 0.9767, 0.6134, 0.0893], ["O", 0.5996, 0.2479, 0.8042], ["Sr", 0.6294, 0.6725, 0.8294], ["O", 0.4775, 0.462, 0.3607], ["O", 0.1417, 0.8164, 0.7026], ["Sr", 0.0467, 0.6471, 0.7703], ["O", 0.836, 0.4516, 0.0555], ["O", 0.07, 0.5656, 0.5882], ["O", 0.2909, 0.2396, 0.2215], ["O", 0.0864, 0.7666, 0.423], ["O", 0.3448, 0.7302, 0.4105], ["Sr", 0.8712, 0.4209, 0.2405], ["Sr", 0.736, 0.3297, 0.7002], ["Sr", 0.7595, 0.194, 0.9229], ["O", 0.7454, 0.127, 0.4057], ["O", 0.5011, 0.4892, 0.1223], ["O", 0.7264, 0.9492, 0.5851], ["O", 0.1602, 0.006, 0.8542], ["O", 0.4713, 0.0739, 0.5368], ["Ge", 0.0129, 0.1627, 0.0903], ["Sr", 0.4873, 0.6279, 0.5006], ["Sr", 0.6789, 0.5755, 0.0911], ["Sr", 0.9579, 0.6226, 0.4376], ["O", 0.508, 0.6672, 0.2681], ["O", 0.6492, 0.3072, 0.5257], ["O", 0.713, 0.3203, 0.2918], ["Sr", 0.1832, 0.4051, 0.6125], ["O", 0.1334, 0.2873, 0.7439], ["O", 0.2319, 0.5474, 0.771], ["O", 0.6355, 0.2185, 0.0718], ["O", 0.1507, 0.5309, 0.0381], ["O", 0.2977, 0.2237, 0.56], ["Sr", 0.6049, 0.9852, 0.4272], ["Ge", 0.3679, 0.5687, 0.7322], ["Ge", 0.0748, 0.9198, 0.7786], ["Sr", 0.5224, 0.3044, 0.1946], ["O", 0.6453, 0.7483, 0.007], ["O", 0.3253, 0.7848, 0.1817], ["O", 0.7472, 0.7507, 0.688], ["O", 0.9758, 0.2417, 0.2052], ["O", 0.3889, 0.4796, 0.6188], ["O", 0.538, 0.1932, 0.3544], ["Sr", 0.1767, 0.3921, 0.9008], ["Ge", 0.4438, 0.5361, 0.2458], ["O", 0.9838, 0.8519, 0.8661], ["Ge", 0.7341, 0.806, 0.5583], ["Sr", 0.2106, 0.6955, 0.5573], ["Sr", 0.2882, 0.1578, 0.766], ["Sr", 0.9508, 0.8832, 0.3], ["Sr", 0.1714, 0.4089, 0.1901], ["Sr", 0.2661, 0.1583, 0.0471], ["O", 0.6974, 0.0026, 0.9005], ["O", 0.8014, 0.6144, 0.2343]]}, "structure_after_r2scan": {"lattice_angstrom": [[12.44, 0.262, -0.036], [0.262, 12.166, -0.375], [-0.036, -0.375, 12.489]], "sites_fractional": [["Ge", 0.3367, 0.0875, 0.5383], ["Ge", 0.669, 0.2647, 0.4137], ["Ge", 0.8467, 0.4615, 0.9024], ["Sr", 0.6887, 0.7603, 0.2944], ["Sr", 0.4392, 0.3286, 0.4869], ["O", 0.0716, 0.2388, 0.9975], ["O", 0.0231, 0.7923, 0.1452], ["Sr", 0.1661, 0.6971, 0.2472], ["O", 0.6177, 0.7627, 0.4832], ["O", 0.5008, 0.895, 0.3046], ["O", 0.4149, 0.0393, 0.0921], ["O", 0.0326, 0.5241, 0.2732], ["O", 0.4621, 0.5449, 0.8337], ["Sr", 0.8245, 0.9302, 0.7632], ["O", 0.3019, 0.7912, 0.9555], ["O", 0.7609, 0.9349, 0.2374], ["O", 0.4399, 0.0294, 0.8122], ["O", 0.2708, 0.0518, 0.4163], ["Sr", 0.3341, 0.8746, 0.7794], ["O", 0.8989, 0.0866, 0.0391], ["Sr", 0.4475, 0.8476, 0.0693], ["O", 0.2789, 0.0067, 0.6311], ["Ge", 0.4093, 0.7908, 0.3071], ["O", 0.7168, 0.5098, 0.8601], ["Sr", 0.122, 0.1445, 0.3159], ["O", 0.3191, 0.2992, 0.9326], ["Sr", 0.8753, 0.0714, 0.548], ["Sr", 0.1352, 0.9359, 0.5124], ["O", 0.9523, 0.5497, 0.8859], ["O", 0.3093, 0.5568, 0.2045], ["Sr", 0.7777, 0.8908, 0.0427], ["O", 0.8724, 0.3328, 0.8375], ["O", 0.0041, 0.9908, 0.678], ["Sr", 0.5395, 0.087, 0.9644], ["O", 0.4041, 0.6956, 0.6813], ["Sr", 0.3079, 0.603, 0.991], ["Sr", 0.7891, 0.1339, 0.2189], ["Sr", 0.9961, 0.1717, 0.8056], ["O", 0.0064, 0.0311, 0.4082], ["O", 0.1122, 0.0632, 0.1308], ["Sr", 0.4891, 0.3744, 0.9201], ["O", 0.8063, 0.1382, 0.7226], ["O", 0.8346, 0.7752, 0.4548], ["Sr", 0.5893, 0.0711, 0.7086], ["Sr", 0.1297, 0.886, 0.0229], ["Sr", 0.4003, 0.0804, 0.2767], ["Sr", 0.9672, 0.6128, 0.0899], ["O", 0.5963, 0.241, 0.8253], ["Sr", 0.6211, 0.6794, 0.8165], ["O", 0.4766, 0.4729, 0.3464], ["O", 0.156, 0.811, 0.691], ["Sr", 0.0526, 0.6502, 0.7643], ["O", 0.8335, 0.4477, 0.0411], ["O", 0.0808, 0.5623, 0.586], ["O", 0.2777, 0.2391, 0.2322], ["O", 0.0956, 0.7596, 0.4191], ["O", 0.3606, 0.7329, 0.4196], ["Sr", 0.8662, 0.4265, 0.2286], ["Sr", 0.7199, 0.323, 0.712], ["Sr", 0.7639, 0.1894, 0.9314], ["O", 0.7528, 0.1483, 0.4266], ["O", 0.5053, 0.483, 0.1124], ["O", 0.7247, 0.9456, 0.5824], ["O", 0.1607, 0.0047, 0.8489], ["O", 0.4779, 0.0795, 0.5365], ["Ge", 0.01, 0.158, 0.0895], ["Sr", 0.4975, 0.6216, 0.5033], ["Sr", 0.6718, 0.5778, 0.0679], ["Sr", 0.9715, 0.6203, 0.4402], ["O", 0.5016, 0.6782, 0.2459], ["O", 0.6329, 0.34, 0.5324], ["O", 0.7198, 0.3333, 0.3072], ["Sr", 0.185, 0.3966, 0.6235], ["O", 0.1249, 0.2812, 0.7453], ["O", 0.239, 0.5512, 0.785], ["O", 0.6538, 0.1988, 0.0884], ["O", 0.1451, 0.5391, 0.0478], ["O", 0.3051, 0.2295, 0.5752], ["Sr", 0.6187, 0.9999, 0.4219], ["Ge", 0.3687, 0.5687, 0.7308], ["Ge", 0.0827, 0.9152, 0.7677], ["Sr", 0.5474, 0.3103, 0.2012], ["O", 0.6335, 0.756, 0.0002], ["O", 0.3126, 0.8177, 0.2105], ["O", 0.7485, 0.7469, 0.6812], ["O", 0.9693, 0.2383, 0.2072], ["O", 0.3713, 0.4875, 0.606], ["O", 0.5489, 0.2031, 0.3575], ["Sr", 0.1324, 0.3975, 0.9059], ["Ge", 0.4442, 0.5443, 0.2323], ["O", 0.9965, 0.8453, 0.8508], ["Ge", 0.7341, 0.7995, 0.5539], ["Sr", 0.2232, 0.6819, 0.5476], ["Sr", 0.2865, 0.1613, 0.7736], ["Sr", 0.9411, 0.8736, 0.3088], ["Sr", 0.1771, 0.4139, 0.1898], ["Sr", 0.2651, 0.1587, 0.0497], ["O", 0.705, 0.9931, 0.8988], ["O", 0.7939, 0.6206, 0.208]]}, "run_times": ["r²SCAN and HSE06 on the channel's crystal in our DFT code (8 atoms): 8 s on 16 vCPUs (Intel Xeon).", "melt and quench of the insulator on the channel with PET-MAD, 10 runs (279 atoms): 861 to 2,237 s each on 16 vCPUs (AMD EPYC, Intel Xeon).", "r²SCAN relaxation of the stack in our DFT code, 10 runs (375 atoms): 296 to 822 s each on 16 vCPUs (AMD EPYC, Intel Xeon).", "melt, quench and vibrations of the glass with PET-MAD, on its energy's gradient, 6 runs (99 atoms): 2,099 to 3,152 s each on 4 vCPUs (AMD EPYC, Intel Xeon).", "r²SCAN relaxation of the glass in our DFT code, 6 runs (99 atoms): 117 to 801 s each on 16 vCPUs (AMD EPYC, Intel Xeon).", "levels of the glass in our DFT code, once with HSE06 and twice with dielectric-dependent PBE0, 6 runs (99 atoms): 247 to 426 s each on 16 vCPUs (AMD EPYC, Intel Xeon)."]}